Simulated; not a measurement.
{"formula": "Sr2CoCuP2", "space_group": "P-6m2", "property": "orbital make-up of the electronic states", "method": {"name": "r²SCAN, with Löwdin's projections of the states", "program": "our DFT code", "known_error": "In our tests on 61 crystals, our DFT code and VASP agreed within 0.05 eV on a centre and 1 point on a share nine times in ten, but another choice of orbitals often changes a share by 10 to 60% of itself, and typically moves a centre by 0.1 eV, or by 0.3 for an early metal's d and 0.7 for a metal's p."}, "notes": ["Our DFT code projects the states on free atoms' orbitals, made orthogonal by Löwdin's method, and our own script averages over energy, so counts and shares are approximate.", "A shell's centre is the mean energy of the middle 80% of its filled states, over all its element's atoms, and its marks are the means around their 10% and 90% points. Its count includes its share of the bonds, so a formally empty shell has one too.", "Energies are from the Fermi level, and states are counted down to −12 eV, or −17 for P 3p. A shell may have gaps between its marks, so its centre is a mean and needn't be a level. Weight in a distant band can pull a mark far out, and the centre too.", "Densities of states are of both spins, and are converged to about 5%, except beside narrow peaks and in dips. Those at the Fermi level are averaged over about 0.1 eV, so beside a steep edge they take in its tail.", "The rest of the states lies in shells that aren't named, such as most elements' outer s, or in no orbital, as between the atoms. Most metals' empty p shells aren't projected on, so their neighbours' counts and shares take in part of that weight.", "The empty d shell of Sr is projected on for the shares, and not for the counts.", "The d shell of Sr is wide enough to take in part of the neighbours' states, so its weight at the Fermi level can be too high.", "The remaining notes are on the crystal's structure and ground state.", "r²SCAN puts the magnetic metals Cr, Fe and Co too low in energy beside many of their compounds, so one that has been made can seem unstable, most of all where that element is among its competing phases.", "r²SCAN can give a metal moments that are too large, or that the real one lacks, and can choose the wrong order."], "caution": "The crystal's structure or ground state is in some doubt; see the notes after the results.", "structure": {"cell": {"a": 4.074, "c": 8.673}, "sites": [["Sr", "2g", 0, 0, 0.2527], ["Co", "1c", "1/3", "2/3", 0], ["Cu", "1f", "2/3", "1/3", 0.5], ["P", "1d", "1/3", "2/3", 0.5], ["P", "1e", "2/3", "1/3", 0]], "relaxed_in": "r²SCAN", "starting_structure": "a calculated one from the Open Quantum Materials Database"}, "values": {"filled_shells": {"Co 3d": {"electrons_per_atom": 7.9, "centre_eV": -2.45, "lower_mark_eV": -4.2, "upper_mark_eV": -0.9}, "Cu 3d": {"electrons_per_atom": 9.8, "centre_eV": -3.42, "lower_mark_eV": -4.3, "upper_mark_eV": -2.2}, "P 3p": {"electrons_per_atom": 4.6, "centre_eV": -3.34, "lower_mark_eV": -5.2, "upper_mark_eV": -1.3}}, "states_at_the_fermi_level_per_eV_per_atom": 0.05, "mean_states_per_eV_per_atom_in_ranges_from_the_fermi_level": {"−1.5 to 0 eV": 0.42, "−0.3 to 0 eV": 0.12, "0 to 0.3 eV": 0.21, "0 to 1.5 eV": 0.53}, "shares_at_the_fermi_level_percent": {"Sr 4d": 42, "Co 3d": 21, "P 3p": 18, "Cu 3d": 6, "the rest": 12}, "states_at_the_fermi_level_per_eV_per_atom_of_its_element": {"Sr 4d": 0.063, "Co 3d": 0.064, "Cu 3d": 0.018, "P 3p": 0.028}}, "ground_state": {"method": "r²SCAN", "program": "our DFT code", "energy_above_hull_meV_per_atom": 84, "magnetic_order": "antiferromagnetic"}, "notes_on_the_results": {"notes": ["Within 1.5 eV of the Fermi level the density of states, per eV and atom and averaged over about 0.1 eV, is highest (0.97) at the lower end of that range. Within 1.5 eV of the Fermi level it is lowest (0.050) at the Fermi level.", "The remaining notes are on the crystal's structure and ground state.", "In its magnetic order, a distortion strains the crystal by up to 0.2% and shifts atoms by up to 0.07 Å, which is averaged out in the structure that is given.", "The ground state's bands, in r²SCAN, touch or overlap only slightly, and that functional can close a real gap."]}, "run_times": {"this_property": ["Our DFT code, r²SCAN single point with density of states, 2 runs (24 atoms, 5×5×5 k-mesh, 810-point k-mesh for the density of states, spin-polarised): 3.7 to 6.8 min each on 16 vCPUs.", "Of these, the runs added for the analysis of the shells (methods run: r²SCAN) used 1.8 vCPU-hours.", "Of these, the runs added for the analysis of the Fermi level (methods run: r²SCAN) used 59 vCPU-minutes.", "A calculation may also rest on runs that weren't added for it."]}}